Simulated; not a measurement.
{"formula": "SrCaVF6", "space_group": "P-31c", "property": "magnetic ground state among collinear orders", "method": {"name": "r²SCAN+U (U = 1 eV on V)", "program": "dft", "known_error": "On oxides and halides with a U in our tests, it told rightly whether a magnet has a net moment or is an antiferromagnet in 158 of 184, missed measured ordered moments by 0.3 μB on average, and gave an order to 10 of 11 that really have none. Its competing phases and elements may have used one too. Put on one zero, their energies agreed within 0.13 meV per atom in nine of ten, but about one magnetic run in fifty ended in another state."}, "notes": ["The moments are spins alone, and a site's is that within a sphere whose radius is about 0.4 of its atom's shortest bond.", "In our tests on five chlorides and bromides, the gap in r²SCAN with a U was up to 1.5 eV too narrow. We have tested no fluoride, whose gap may be several eV too narrow."], "caution": "Some of these results are doubtful; see the notes after them.", "structure": {"cell": {"a": 5.668, "c": 10.229}, "sites": [["Sr", "2b", 0, 0, 0], ["Ca", "2c", "1/3", "2/3", 0.25], ["V", "2d", "2/3", "1/3", 0.25], ["F", "12i", 0.0212, 0.3603, 0.6385]], "relaxed_in": "r²SCAN+U (U = 1 eV on V)", "starting_structure": "a calculated one from the Alexandria database"}, "values": {"magnetic_order": "ferromagnetic", "kind_of_order_is_decided_in_this_method": false, "net_moment_μB_per_formula_unit": 3.0, "magnetisation_T": 0.25, "site_moments_μB": {"V": 2.28}}, "ground_state": {"method": "r²SCAN+U", "program": "dft", "energy_above_hull_meV_per_atom": 74}, "notes_on_the_results": {"notes": ["The lowest orders that were compared lie within 1 meV per magnetic atom of each other, so in this method the crystal would order only below about 10 K, if at all, unless other pairs of spins couple more strongly.", "The magnetic order is undecided, since the lowest states are too close to rank with confidence. One of them has opposed spins and no net moment, and the values are for another.", "This is the lowest state found from seven collinear starts. The gap depends on the order: in r²SCAN+U and on the same k-points, another state, with opposed spins and no net moment, has a gap that is 0.11 eV wider."]}}